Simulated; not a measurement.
{"formula": "CrN", "space_group": "Pmmn", "property": "the elastic constants, and the bulk, shear and Young's moduli", "method": {"name": "small strains, starting from the crystal as relaxed in OFR2", "program": "VASP 6.6.1", "run_in": "OFR2", "as_run": ["VASP strained the relaxed crystal, in OFR2."], "by_quantity": ["elastic constant C₁₁, elastic constant C₁₂, elastic constant C₁₃, elastic constant C₃₃, elastic constant C₄₄, elastic constant C₆₆: OFR2; in the listed cell's axes, as a mean over any domains of the calculated Pmmn structure"], "in_general": "The cell is strained slightly along each independent direction, its atoms are relaxed, and the elastic constants are read from the stresses, in the ground state's own method and magnetic order. The moduli are Hill's means for a dense polycrystal at 0 K. They say how a perfect crystal gives at first, and nothing of when it yields or breaks. Our DFT code, VASP or ABINIT gives the forces and stresses, and our own scripts fit the constants to them. Outside our DFT code they also relax the atoms, and they correct VASP's stress for its cutoff."}, "notes": ["VASP strained the relaxed crystal, in OFR2."], "structure": {"origin_choice": 2, "cell": {"a": 2.973, "b": 4.091, "c": 2.851}, "sites": [["Cr", "2a", 0.25, 0.25, 0.2117], ["N", "2b", 0.25, 0.75, 0.2819]], "relaxed_in": "OFR2", "starting_structure": "a measured one from the Crystallography Open Database"}, "values": {"bulk_modulus_in_GPa": 270, "shear_modulus_in_GPa": 178, "Young's_modulus_in_GPa": 438}, "notes_on_the_results": {"notes": ["Elastic constants in GPa (atoms relaxed under strains of about 2%, x along a and y in the plane of a and b): C₁₁ = 574, C₁₂ = 101, C₁₃ = 215, C₂₂ = 575, C₂₃ = 89.6, C₃₃ = 484, C₄₄ = 122, C₅₅ = 256, C₆₆ = 144.", "A polycrystal, by Hill's mean: bulk modulus 270 GPa, shear modulus 178 GPa, Young's modulus 438 GPa, Poisson's ratio 0.23."]}, "run_times": {"this_calculation": ["The learned potential PET-OMat, finite-difference Hessian to precondition DFT's relaxation, 7 runs (8 atoms): 10 to 11 s each on 4 vCPUs (AMD EPYC), summing to 74 s.", "VASP, OFR2 relaxation in a fixed cell for the elastic constants, 7 runs (8 atoms, 4,692 k-points, spin-polarised): from 32 min (4 steps) to 3.5 h (7 steps) on 32 vCPUs, summing to 14 h.", "Together these used 458 vCPU-hours."]}}